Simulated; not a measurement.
{"formula": "MgPdPt6", "space_group": "P4/mmm", "property": "plasma frequency and Fermi velocity", "method": {"name": "r²SCAN", "program": "The DFT code and BoltzTraP2 26.3.1", "known_error": "In our tests on 28 metals, its plasma frequencies missed the measured ones by 13% in the median and were mostly too high, most of all in the magnets Fe and FeSn, at 1.7 and 2.6 times the measured."}, "notes": ["BoltzTraP2 interpolated the bands from 7140 irreducible k-points. The sums over the Fermi surface are at 300 K, without spin–orbit coupling. The plasma frequency is Drude's, unscreened. All electrons are taken to have one mean free path λ, which isn't calculated. Correlations that make electrons heavier are left out."], "structure": {"cell": {"a": 3.916, "c": 7.909}, "sites": [["Mg", "1a", 0, 0, 0], ["Pd", "1b", 0, 0, 0.5], ["Pt", "1c", 0.5, 0.5, 0], ["Pt", "1d", 0.5, 0.5, 0.5], ["Pt", "4i", 0, 0.5, 0.2476]], "relaxed_in": "r²SCAN", "starting_structure": "a calculated one from the Alexandria database"}, "values": {"plasma_frequency_eV": 5.27, "rms_fermi_velocity_1e5_m_per_s": 3.87, "resistivity_times_mean_free_path_1e-16_ohm_m2": 7.92, "lowest_plasma_frequency_eV": 4.83, "highest_plasma_frequency_eV": 5.48, "resistivity_times_mean_free_path_along_best_axis_1e-16_ohm_m2": 7.69, "resistivity_times_mean_free_path_along_worst_axis_1e-16_ohm_m2": 8.45}, "ground_state": {"method": "r²SCAN", "program": "dft", "energy_above_hull_meV_per_atom": 13, "magnetic_order": "none"}, "notes_on_the_results": {"notes": ["The plasma frequency is 5.48 eV in the ab plane and 4.83 along c, with a root mean square of 5.27. On their own k-mesh, these sums have 1.07 states per eV and atom at the Fermi level.", "The resistivity times λ is 7.69 × 10⁻¹⁶ Ω m² in the ab plane and 8.45 along c, with a harmonic mean of 7.92.", "The remaining notes are on the crystal's structure and ground state.", "Another structure of this formula, one built by analogy with a form of LiPdPt₆, in space group Fm-3m, lies 11 meV per atom below the crystal."]}, "run_times": {"this_property": ["r²SCAN single point with band energies, 2 runs (8 atoms, 384 k-points): 15 s (bands at 72 k-points) and 21 s (bands at 168 k-points) on 4 vCPUs (AMD EPYC).", "r²SCAN single point with band energies, 16 runs (8 atoms, 384 k-points): from 9 s (bands at 320 k-points) to 18 s (bands at 1,190 k-points) on 16 vCPUs (AMD EPYC), summing to 3.7 min.", "BoltzTraP2, band interpolation and Boltzmann transport, 5 runs (8 atoms, 9 bands): from 10 s (168 irreducible k-points) to 87 s (2,601 irreducible k-points) on 4 vCPUs (AMD EPYC), summing to 2.4 min.", "BoltzTraP2, band interpolation and Boltzmann transport (8 atoms, 9 bands, 7,140 irreducible k-points): 4.1 min on 32 vCPUs (AMD EPYC).", "Together these used 3.4 vCPU-hours."]}}